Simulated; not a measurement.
{"formula": "CePtGa3", "space_group": "I4mm", "property": "phonon-limited electrical resistivity", "method": {"name": "An attempt at harmonic phonons and their coupling to each spin's electrons by linear response in PBEsol, without spin–orbit coupling, and then at the Boltzmann equation with the spins held as they came out, whose result our own script scales to the converged plasma energies", "program": "dft"}, "notes": ["Magnons and disorder of the spins are left out. They add to the resistivity and mix the two spins' currents, the more so the nearer the ordering temperature is, which isn't calculated here. PBEsol treats the f electrons of Ce as ordinary band electrons, which is wrong where they are nearly localised. Spin–orbit coupling, which mixes the spins, is left out too, and may matter with Ce and Pt.", "These numbers are for spins that are held in order, which can itself make directions differ. If the real crystal orders only below 300 K, or not at all, then at 300 K its current isn't polarised, and any disordered moments may scatter more than the phonons do.", "It's in PBEsol since we don't run r²SCAN's linear response on magnets.", "The remaining notes are on the crystal's structure and ground state.", "r²SCAN leaves the 4f electron of trivalent Ce at the Fermi level, which can make an insulator a metal. A partly filled 4f shell has several states in r²SCAN, and a calculation can end in one that is up to 0.1 eV per atom above the lowest.", "r²SCAN can give a metal moments that are too large, or that the real one lacks, and can choose the wrong order."], "caution": "Some of these results are doubtful; see the notes after them.", "values": {"resistivity_300K_microohm_cm": null}, "structure": {"cell": {"a": 4.323, "c": 10.498}, "sites": [["Ce", "2a", 0, 0, 0], ["Pt", "2a", 0, 0, 0.3575], ["Ga", "2a", 0, 0, 0.5901], ["Ga", "4b", 0, 0.5, 0.2391]], "relaxed_in": "r²SCAN", "starting_structure": "a calculated one from the Open Quantum Materials Database"}, "ground_state": {"method": "r²SCAN", "program": "dft", "energy_above_hull_meV_per_atom": 6, "magnetic_order": "antiferromagnetic", "kind_of_order_is_decided_in_this_method": false}, "notes_on_the_results": {"notes": ["No value is given. PBEsol loses or turns 62% of its moments, so the response would be of another state than the ground state's. Either state may be the real one.", "Its moments change by 100% with the smearing and k-points of the linear response, so they are too fragile for it. The run's numbers follow all the same. They may be far off.", "The DFT code relaxed the crystal again in PBEsol, starting from the ground state's magnetic order, where its volume is 3.9% smaller. The moments within its atoms' spheres are 61% below the ground state's. Linear response gave its harmonic phonons and their coupling to each spin's electrons, on a mesh that stands for a supercell 11 Å wide.", "With the spins held as they came out, the Boltzmann equation gives a perfect crystal 33.7 μΩ cm from phonons at 300 K, as the inverse of its mean conductivity. It is 35.5 in the plane of a and b, and 30.4 along c. The mean free path, weighted by the current, is 7.64 nm.", "Carriers, in PBEsol: those of each spin have a plasma energy of 1.57 eV and 0.39 states per eV per atom, with λ = 0.15 and λ_tr = 0.14. λ_tr counts each collision by how much it turns the current.", "The two spins conduct alike along every direction, so the current isn't polarised.", "By Drude's formula, the resistivity is scaled from the plasma energies on the Fermi surface's mesh to the converged ones. On half as many points along each axis of that mesh, it differs by up to 11%. For any spin that carries much of the current, the full mesh's density of states is within 3% of the converged one. The phonons' own mesh wasn't refined. The phonons were calculated directly at none of the wavevectors that would double the magnetic cell, so an instability there could be missed.", "The remaining notes are on the crystal's structure and ground state.", "The crystal lies 6 meV per atom above another structure of this formula, one built by analogy in space group Cmcm.", "The magnetic order is undecided, since the lowest states are too close to rank with confidence."], "on_the_method": {"known_error": "It leaves out magnons and disorder of the spins, and in our tests it gave 0.24 to 0.79 times the measured resistivities of seven magnets that are ordered at 300 K, and Fe's current a polarisation of 21%, against 77% measured in a film (arXiv:2412.20531), but no crystal in those tests has f electrons among its bands. Those runs had passed the checks that this one failed."}}, "run_times": {"this_property": ["PBEsol single point (10 atoms, 54 k-points, spin-polarised): 17 s on 4 vCPUs (Intel Xeon).", "PBEsol single point (10 atoms, 480 k-points, spin-polarised): 13 s on 16 vCPUs (AMD EPYC).", "PBEsol relaxation (10 atoms, 240 k-points, spin-polarised, 7 steps): 49 s on 16 vCPUs (Intel Xeon).", "PBEsol DFPT electron–phonon coupling with its ground state and Boltzmann resistivity (10 atoms, 243 k-points, 9-point q-mesh, 4,608-point fine k- and q-mesh, spin-polarised): 4.2 h on 60 vCPUs (Intel Xeon).", "Together these used 255 vCPU-hours."]}}